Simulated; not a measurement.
{"formula": "C4H8ClLiO2", "space_group": "P2_12_12_1", "property": "electronic permittivity and Born charges", "method": {"name": "HSE06 perturbation theory, with the ions held, on the structure from r²SCAN+rVV10", "program": "dft", "known_error": "In our tests of HSE06 on 19 crystals without moments, the electronic permittivity was typically 2% from the measured one, and at worst 35% too low, but no tested crystal was molecular or hydrogen-bonded."}, "notes": ["The indices and the reflectance, at normal incidence, hold well below the gap and above the vibrations, and the polarisability is by Clausius and Mossotti's relation. A single permittivity is a mean over directions, and the single index and the reflectance follow from the mean electronic permittivity. The principal indices are listed lowest first, and the birefringence is their spread.", "Tensors have x along a and y in the plane of a and b, and a Born tensor is that of the atom at its site's listed position, with a row for each direction of the field. An element's sites are numbered in the structure's order.", "The structure's stability wasn't tested in HSE06.", "The remaining notes are on the crystal's structure and ground state.", "The gap in r²SCAN+rVV10 is typically 20 to 30% too narrow, by our tests."], "structure": {"cell": {"a": 7.114, "b": 7.437, "c": 11.359}, "sites": [["Li", "4a", 0.1393, 0.1226, 0.0366], ["H", "4a", -0.0037, 0.0333, 0.4706], ["H", "4a", 0.0391, 0.3333, 0.6042], ["H", "4a", 0.033, 0.8536, 0.6781], ["H", "4a", 0.0441, 0.2429, 0.4002], ["H", "4a", 0.0775, 0.5253, 0.2468], ["H", "4a", 0.0791, 0.0583, 0.7555], ["H", "4a", 0.0978, 0.8663, 0.2964], ["H", "4a", 0.1465, 0.6819, 0.8555], ["C", "4a", 0.0647, 0.0097, 0.2878], ["C", "4a", 0.0844, 0.1008, 0.4059], ["C", "4a", 0.1043, 0.8233, 0.8623], ["C", "4a", 0.1209, 0.9172, 0.7451], ["O", "4a", 0.1894, 0.0897, 0.2033], ["O", "4a", 0.2245, 0.9092, 0.9466], ["Cl", "4a", 0.1827, 0.6298, 0.4813]], "relaxed_in": "r²SCAN+rVV10", "starting_structure": "a measured one from the Crystallography Open Database"}, "values": {"electronic_permittivity": 2.34, "refractive_index": 1.53, "principal_refractive_indices": [1.52, 1.521, 1.549], "birefringence": 0.029, "reflectance_below_the_gap": 0.044, "electronic_polarisability_Å3_per_formula_unit": 11.1, "electronic_permittivity_tensor": [[2.4, 0, 0], [0, 2.31, 0], [0, 0, 2.31]], "born_charges_e": [{"site": "Li", "mean": 1.04, "tensor": [[1.08, 0.04, -0.03], [0.04, 0.98, 0], [-0.03, 0.05, 1.05]]}, {"site": "H1", "mean": 0.09, "tensor": [[0.15, 0.01, 0.02], [0.04, 0.13, 0.04], [-0.04, 0.04, 0]]}, {"site": "H2", "mean": 0.05, "tensor": [[-0.07, 0.03, 0.02], [0.07, 0.16, -0.02], [-0.01, -0.01, 0.07]]}, {"site": "H3", "mean": 0.06, "tensor": [[0.04, -0.06, -0.07], [-0.05, 0.1, -0.02], [-0.01, -0.04, 0.04]]}, {"site": "H4", "mean": -0.01, "tensor": [[0, 0.1, -0.07], [-0.01, -0.12, 0.01], [-0.03, -0.01, 0.08]]}, {"site": "H5", "mean": 0.05, "tensor": [[-0.09, -0.02, -0.03], [0.01, 0.12, 0.02], [0, -0.01, 0.12]]}, {"site": "H6", "mean": -0.05, "tensor": [[0, 0.1, 0.07], [-0.04, -0.19, -0.03], [0.04, 0, 0.06]]}, {"site": "H7", "mean": 0.0, "tensor": [[0.04, -0.01, 0.09], [0.11, -0.09, -0.06], [0.05, -0.01, 0.05]]}, {"site": "H8", "mean": 0.0, "tensor": [[0.07, -0.03, -0.04], [0.1, -0.09, -0.04], [0.01, -0.05, 0.03]]}, {"site": "C1", "mean": 0.48, "tensor": [[0.49, 0.18, -0.45], [0.18, 0.43, -0.18], [-0.29, -0.19, 0.51]]}, {"site": "C2", "mean": 0.48, "tensor": [[0.84, -0.13, 0.33], [-0.07, 0.35, 0.06], [0.13, 0.02, 0.25]]}, {"site": "C3", "mean": 0.46, "tensor": [[0.44, 0.21, 0.4], [0.17, 0.43, 0.16], [0.18, 0.16, 0.5]]}, {"site": "C4", "mean": 0.51, "tensor": [[0.89, -0.08, -0.31], [-0.02, 0.37, -0.02], [-0.16, 0.03, 0.29]]}, {"site": "O1", "mean": -1.04, "tensor": [[-1.33, -0.14, 0.05], [-0.14, -0.67, 0.14], [0.05, 0.13, -1.13]]}, {"site": "O2", "mean": -1.03, "tensor": [[-1.32, -0.13, -0.06], [-0.14, -0.8, -0.14], [-0.02, -0.2, -0.97]]}, {"site": "Cl", "mean": -1.1, "tensor": [[-1.24, -0.1, -0.05], [-0.04, -1.1, -0.03], [-0.04, -0.03, -0.96]]}]}, "ground_state": {"method": "r²SCAN+rVV10", "program": "dft", "energy_above_hull_meV_per_atom": 194, "magnetic_order": "none"}, "run_times": {"this_property": ["HSE06 single point (64 atoms, 4 k-points): 29 s on 16 vCPUs (Intel Xeon).", "HSE06 DFPT permittivity and Born charges with their ground state (64 atoms, 4 k-points, further k-points of its own for the field's response): 1.9 min on 16 vCPUs (Intel Xeon).", "Together these used 38 vCPU-minutes."]}}